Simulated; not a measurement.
{"formula": "BaTcO4I", "space_group": "C2/m", "property": "relaxed structure and formation energy", "method": {"name": "r²SCAN+rVV10", "program": "dft"}, "notes": ["A learned potential took the relaxation's first steps, and DFT finished it. No distortion of lower symmetry was looked for, except any that an order of spins or orbitals brings, so the crystal may be unstable against one.", "The values with spin–orbit coupling rest on a further run, with no atom moved. All the others leave it out.", "The hull is built from a list of measured and predicted phases of these elements, in the same method. Most of those were relaxed by a learned potential and then loosely by DFT, which in a few left the potential's cell as it was.", "In our tests the cohesive energies of 22 transition metals missed by 0.4 eV per atom on average, and a compound carries its elements' errors in proportion.", "The density takes Tc's mass number as 98.", "A label such as O1 counts that element's sites, in the structure's order.", "The formation energy is relative to bcc Ba, hcp Tc, O₂ molecules and solid I₂.", "Our list of phases has no other structure of this formula, so none was compared.", "Technetium has no stable isotope, so this crystal is radioactive."], "caution": "Some of these results are doubtful; see the notes after them.", "structure": {"cell": {"a": 11.544, "b": 7.834, "c": 7.532, "beta": 99.54}, "sites": [["Ba", "4i", 0.2359, 0, 0.1669], ["Tc", "4i", 0.3788, 0, 0.7563], ["O", "4i", 0.3173, 0, 0.5336], ["O", "4i", 0.4722, 0, 0.227], ["O", "8j", 0.1618, 0.3241, 0.1313], ["I", "4i", 0.0559, 0, 0.7535]], "relaxed_in": "r²SCAN+rVV10", "before_relaxation": {"source": "a calculated one from the Alexandria database", "space_group": "C2/m", "cell": {"a": 11.716, "b": 8.119, "c": 7.917, "beta": 103.82}, "sites": [["Ba", "4i", 0.235, 0, 0.1589], ["Tc", "4i", 0.3704, 0, 0.7455], ["O", "4i", 0.307, 0, 0.5233], ["O", "4i", 0.4777, 0, 0.2228], ["O", "8j", 0.1709, 0.3264, 0.1522], ["I", "4i", 0.0418, 0, 0.7555]]}}, "values": {"formation_energy_eV_per_atom": -1.974, "energy_above_hull_meV_per_atom": 40, "cohesive_energy_eV_per_atom": 5.08, "band_gap_eV": 0.64, "gap_is_direct": false, "least_direct_gap_eV": 0.77, "density_g_per_cm3": 4.21, "volume_Å3_per_atom": 23.99, "magnetic_order": "none", "formation_energy_with_spin_orbit_eV_per_atom": -1.971, "band_gap_with_spin_orbit_eV": 0.58, "least_direct_gap_with_spin_orbit_eV": 0.7, "dimensions_of_bonding": 3, "is_polar": false, "nearest_neighbours_Å": {"Tc–O": 1.7, "Ba–O": 2.68, "Ba–I": 3.44}, "neighbours": {"Ba": "6 O at 2.68 to 3.04 Å and 2 I at 3.44 and 3.52 Å", "Tc": "4 O (1 at 1.70, 1 at 1.71 and 2 at 1.72 Å) [TcO₄ tetrahedron, angles 106 to 112°]", "O1": "1 Tc at 1.71 Å and 1 Ba at 2.77 Å", "O2": "1 Tc at 1.70 Å and 1 Ba at 2.69 Å", "O3": "1 Tc at 1.72 Å and 2 Ba at 2.68 and 3.04 Å", "I": "2 Ba at 3.44 and 3.52 Å (107° apart)"}, "shortest_distances_of_other_pairs_Å": {"Ba–Tc": 3.74}, "lowest_mixture_of_other_formulas": [{"formula": "BaTc2O8", "space_group": "C2/m", "share_of_atoms": 0.786, "formation_energy_eV_per_atom": -1.992, "structure_is_from": "Alexandria"}, {"formula": "BaI2", "space_group": "Pnma", "share_of_atoms": 0.214, "formation_energy_eV_per_atom": -2.096, "structure_is_from": "the Materials Project"}], "energy_above_that_mixture_meV_per_atom": 40}, "notes_on_the_results": {"notes": ["With a gap as narrow as this crystal's, r²SCAN+rVV10 can put the wrong valley lowest, as it does in Ge.", "Through its 6 O and 2 I, Ba shares edges with 3 Ba and 1 Tc, and corners with 4 Tc. Through its 4 O, Tc shares an edge with 1 Ba, and corners with 4 Ba.", "No moments survive from a start with parallel spins.", "The band gap is indirect, from the zone-boundary point k = (1, 0, 0) to the zone-boundary point k = (0.5, 0.5, −0.5). The least direct gap lies at a point near k = (0, 0.72, 0). Here k is in the reciprocal axes of the conventional cell.", "At its size, the gap in r²SCAN+rVV10 is typically 20 to 40% too narrow, by our tests, and can be under half the real one."], "on_the_method": {"known_error": "On compounds with a large volume per atom in our tests, it missed measured formation enthalpies by 0.06 eV per atom and volumes by 1.7% on average. Its competing phases and elements may have used any of our builds. Put on one zero, their energies agreed within 0.13 meV per atom in nine of ten, but about one magnetic run in fifty ended in another state."}}, "run_times": {"relaxation_and_ground_state": ["The learned potential PET-MAD, first guess at the structure, which DFT may not use (14 atoms): 12 s on 4 vCPUs (AMD EPYC).", "r²SCAN+rVV10 single point, 2 runs (14 atoms): 22 s (24 k-points, spin-polarised) and 23 s (48 k-points) on 4 vCPUs (Intel Xeon).", "r²SCAN+rVV10 single point, 2 runs (14 atoms): 13 s (135 k-points) and 18 s (144 k-points) on 16 vCPUs (Intel Xeon).", "r²SCAN+rVV10 relaxation (14 atoms, 48 k-points, 8 steps): 16 s on 16 vCPUs (Intel Xeon).", "r²SCAN+rVV10 single point with band energies, 3 runs (14 atoms, 72 k-points): from 10 s (bands at 9 k-points) to 16 s (bands at 122 k-points) on 16 vCPUs (Intel Xeon), summing to 39 s.", "r²SCAN+rVV10+SOC single point with band energies (14 atoms, 48 k-points, bands at 10 k-points): 20 s on 16 vCPUs (Intel Xeon).", "Together these used 32 vCPU-minutes."]}}